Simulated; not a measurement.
{"formula": "MoCr2", "space_group": "Cmcm", "property": "plasma frequency and Fermi velocity", "method": {"name": "r²SCAN", "program": "The DFT code and BoltzTraP2 26.3.1", "known_error": "In our tests on 28 metals, its plasma frequencies missed the measured ones by 13% in the median and were mostly too high, most of all in the magnets Fe and FeSn, at 1.7 and 2.6 times the measured."}, "notes": ["BoltzTraP2 interpolated the bands from 552 irreducible k-points. The sums over the Fermi surface are at 300 K, without spin–orbit coupling. The plasma frequency is Drude's, unscreened. All electrons are taken to have one mean free path λ, which isn't calculated. Correlations that make electrons heavier are left out.", "These are the figures of the magnetic order that is given, and can change much with that order.", "The remaining notes are on the crystal's structure and ground state.", "r²SCAN puts the magnetic metals Cr, Fe and Co too low in energy beside many of their compounds, so one that has been made can seem unstable, most of all where that element is among its competing phases.", "r²SCAN can give a metal moments that are too large, or that the real one lacks, and can choose the wrong order."], "structure": {"cell": {"a": 3.014, "b": 12.769, "c": 4.243}, "sites": [["Mo", "4c", 0, 0.0853, 0.25], ["Cr", "4c", 0, 0.4167, 0.25], ["Cr", "4c", 0, 0.7488, 0.25]], "relaxed_in": "r²SCAN", "starting_structure": "a calculated one from the Alexandria database"}, "values": {"plasma_frequency_eV": 4.16, "rms_fermi_velocity_1e5_m_per_s": 5.71, "resistivity_times_mean_free_path_1e-16_ohm_m2": 16.9, "lowest_plasma_frequency_eV": 3.24, "highest_plasma_frequency_eV": 4.59, "resistivity_times_mean_free_path_along_best_axis_1e-16_ohm_m2": 13.7, "resistivity_times_mean_free_path_along_worst_axis_1e-16_ohm_m2": 28.9}, "ground_state": {"method": "r²SCAN", "program": "dft", "energy_above_hull_meV_per_atom": 146, "magnetic_order": "antiferromagnetic"}, "notes_on_the_results": {"notes": ["The plasma frequency is 4.59 eV along a, 4.51 along c and 3.24 along b, with a root mean square of 4.16. On their own k-mesh, these sums have 0.28 states per eV and atom at the Fermi level.", "The resistivity times λ is 13.7 × 10⁻¹⁶ Ω m² along a, 14.2 along c and 28.9 along b, with a harmonic mean of 16.9."]}, "run_times": {"this_property": ["r²SCAN single point with band energies, 6 runs (12 atoms, 540 k-points, spin-polarised): from 30 s (bands at 90 k-points) to 69 s (bands at 320 k-points) on 16 vCPUs (Intel Xeon), summing to 4.3 min.", "BoltzTraP2, band interpolation and Boltzmann transport, 3 runs (12 atoms, 24 bands): from 6 s (90 irreducible k-points) to 6 s (552 irreducible k-points) on 4 vCPUs (AMD EPYC), summing to 18 s.", "Together these used 71 vCPU-minutes."]}}